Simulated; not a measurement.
{"formula": "CoF2", "space_group": "Fm-3m", "property": "lattice thermal conductivity", "of": {"temperature_K": 300}, "method": {"name": "the phonons' Boltzmann equation with three-phonon, four-phonon and isotope scattering but none by spins, and wave-like tunnelling between branches, on forces from r²SCAN+U", "program": "The DFT code, phono3py 4.13 and FourPhonon 1.3, with our own scripts for the force constants", "known_error": "In our tests near 300 K, some in PBEsol, crystals that were too anharmonic for this method or had imaginary modes came out at 0.3 to 4 times the measured value."}, "notes": ["Wavevectors q are in the reciprocal axes of the conventional cell.", "The remaining notes are on the crystal's structure and ground state.", "In our tests on five chlorides and bromides, the gap in r²SCAN with a U was up to 1.5 eV too narrow. We have tested no fluoride, whose gap may be several eV too narrow.", "r²SCAN+U can choose the wrong magnetic order, or give one to a crystal that really has none."], "caution": "Some of these results are doubtful; see the notes after them.", "values": {"conductivity_W_per_m_K": null}, "structure": {"cell": {"a": 4.982}, "sites": [["Co", "4a", 0, 0, 0], ["F", "8c", 0.25, 0.25, 0.25]], "relaxed_in": "r²SCAN+U (U = 2.3 eV on Co)", "starting_structure": "a calculated one from the Materials Cloud three-dimensional crystals database, as copied in the data set Massive Atomic Diversity"}, "ground_state": {"method": "r²SCAN+U", "program": "dft", "energy_above_hull_meV_per_atom": 36, "magnetic_order": "antiferromagnetic"}, "notes_on_the_results": {"notes": ["The conductivity isn't settled, since at 300 K the calculated widths of its phonons are on average 10.6% of their frequencies, and we trust this perturbation theory only up to 8%. The fitted force constants give no imaginary phonon.", "The solution itself came to 4.84 W/(m K), as a mean over directions. That and the figures below may be far off, and count as no values. In our tests, crystals that were too anharmonic mostly came out at 0.4 to 0.9 times their measured conductivities, but CuI at 4 times. The force constants were fitted to the forces in 36 randomly displaced supercells, with Born charges found by perturbation theory with PBEsol+U, on the crystal as relaxed in that, with a U of 3.32 eV on Co.", "The forces are those of the antiferromagnetic state that was calculated, at 0 K. Its spins or orbitals then have less symmetry than the crystal, so the fit averages the force constants over their domains, and misses the harmonic forces by 0.9%. Heat that the spins carry is left out, and so is their scattering of phonons. That scattering would lower the lattice's part, above all where the spins are disordered. In our test at 300 K, MnF₂, MnO and MnTe, and NiO and Fe₂O₃ with a U, came out at 0.7 to 1.4 times their measured conductivities, but Cr₂O₃ at 3.4 times.", "The heat capacity is 3.44 MJ/(m³ K). In displacements as large as classical thermal motion's, the cubic forces are 17% of the harmonic ones. The strongest bonds set that figure, which says little of a loosely held atom. Over all the modes, most of which carry little heat, the phonons' widths are on average 10.6% of their frequencies. Four-phonon collisions make 10% of the scattering of those that carry the heat.", "Half of the heat is carried by phonons below 141 cm⁻¹, and nine tenths below 319, in a spectrum that reaches 473. Half is carried by free paths of over 1.7 nm, in modes that hold 9.2% of the heat capacity. Half is carried by phonons that are faster than 4.2 km/s, and half by those that live longer than 0.37 ps. These medians follow whichever modes still carry the heat, so more scattering can raise them.", "By frequency, in steps of 50 cm⁻¹ from zero, the shares of the heat are 11, 22, 21, 14, 9, 10, 6 and 5%, with 2% above 400. By branch, counted from the lowest at each wavevector, the first 6 carry 22, 24, 24, 4, 9 and 9%, and the other 3 together 8%.", "These are the 8 modes with the largest shares of the heat on this mesh of 4,913 wavevectors, each with its number of equivalent wavevectors, its frequency, speed and lifetime, and their joint share: branch 3 at q = (1/17, 1/17, 1/17), ×8, 39 cm⁻¹, 5.7 km/s, 7.3 ps, 2.4%; branch 2 at q = (1/17, 1/17, 1/17), ×8, 27 cm⁻¹, 3.9 km/s, 12 ps, 1.9%; branch 1 at q = (1/17, 1/17, 1/17), ×8, 27 cm⁻¹, 3.9 km/s, 12 ps, 1.9%; branch 3 at q = (2/17, 0, 0), ×6, 58 cm⁻¹, 7.2 km/s, 4.6 ps, 1.7%; branch 2 at q = (3/17, 1/17, 1/17), ×24, 41 cm⁻¹, 4.4 km/s, 4.1 ps, 1.6%; branch 3 at q = (3/17, 1/17, 1/17), ×24, 87 cm⁻¹, 6.7 km/s, 1.5 ps, 1.6%; branch 1 at q = (3/17, 1/17, 1/17), ×24, 37 cm⁻¹, 3.5 km/s, 4.5 ps, 1.2%; branch 2 at q = (2/17, 2/17, 0), ×12, 50 cm⁻¹, 4.3 km/s, 5.3 ps, 1.2%. The modes nearest Γ also stand for the longer waves that the mesh misses, so their shares, and those of the lowest frequencies, depend on the mesh.", "It would be 10% higher without four-phonon scattering, the same with one isotope of each element, and 6% lower by relaxation times, which treat every collision as resisting the flow. Tunnelling between modes gives 18% of it, or 0.85 W/(m K), which is left out of the shares of the heat above. Our own correction for the longest sound waves, which phono3py's mesh samples poorly, gives 4% of the conductivity. In grains of 100 nm, whose walls scatter every phonon, it is 4.59 W/(m K), or 95% as much. Of the heat in those grains, tunnelling aside, half is carried below 146 cm⁻¹ and nine tenths below 323, and the lowest three branches carry 68%. Tunnelling isn't calculated again for the mean values without four-phonon scattering, with one isotope of each element and in grains, but is held at 0.85 W/(m K).", "By the fitted force constants, the lowest optical mode at Γ is 257 cm⁻¹, with 61% of its kinetic energy on F and 39% on Co; and the lowest mode of the waves that double the cell, at X, is 50 cm⁻¹, moving the atoms mostly along the wavevector, with 100% of its kinetic energy on F.", "At 300 K its phonons are strongly damped. Heat then also shifts their frequencies, which is left out, and can change the value by a third or more.", "A separate calculation of its harmonic spectrum, by frozen waves, found no imaginary mode at its own wavevectors.", "The remaining notes are on the crystal's structure and ground state.", "The crystal lies 36 meV per atom above another structure of this formula, a measured one (COD 2103614) in space group P4_2/mnm."]}, "run_times": {"this_property": ["Drawing of randomly displaced supercells: 1 s on 4 vCPUs (Intel Xeon).", "r²SCAN+U single point, 32 runs (spin-polarised): from 16 s (36 atoms, 12 k-points) to 71 s (60 atoms, 12 k-points) on 16 vCPUs, summing to 15 min.", "r²SCAN+U single point, 8 runs (spin-polarised): from 21 s to 34 s (both of those: 36 atoms, 2×2×2 k-mesh) on 4 vCPUs (AMD EPYC), summing to 3.7 min.", "PBEsol+U single point, 5 runs (12 atoms, spin-polarised): from 5 s (75 k-points) to 8 s (400 k-points) on 4 vCPUs (AMD EPYC), summing to 30 s.", "PBEsol+U search for the lowest filling of the orbitals, 2 runs (12 atoms, 16 k-points, spin-polarised, light settings): 2 to 4 s each on 4 vCPUs (AMD EPYC).", "PBEsol+U relaxation (12 atoms, 75 k-points, spin-polarised, 5 steps): 9 s on 4 vCPUs (AMD EPYC).", "PBEsol+U single point with band energies, 3 runs (12 atoms, 400 k-points, spin-polarised): from 10 s (bands at 26 k-points) to 15 s (bands at 30 k-points) on 4 vCPUs (AMD EPYC), summing to 40 s.", "PBEsol+U DFPT permittivity and Born charges with their ground state (12 atoms, 75 k-points, spin-polarised): 1.7 min on 4 vCPUs (AMD EPYC).", "phono3py and FourPhonon, phonon Boltzmann transport with three-phonon scattering and randomly sampled four-phonon processes, after a fit of force constants to given forces (3 atoms, 4,913 three-phonon q-points): 1.9 min on 16 vCPUs (AMD EPYC).", "Together these used 5.0 vCPU-hours."]}}